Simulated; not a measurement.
{"formula": "Li2SrNpBr8", "space_group": "P-1", "property": "Bader charges", "method": {"name": "r²SCAN+U (U = 1 eV on Np), with Bader's analysis of the density", "program": "our DFT code", "known_error": "In our tests on over 100 crystals, our DFT code's and VASP's mean charges of an element differed by 0.01 e in the median, and by about 0.3 e at most, in perchlorates, where our DFT code's match a calculation with all the electrons."}, "notes": ["Sites are numbered by element in the order of the structure's list, and are given only where an element's atoms differ by 0.05 e or more.", "A Bader charge is not an oxidation state: in a salt it's usually smaller, and in an alloy it also counts how the atoms share the space.", "Our own script averages the atoms' charges, and gives any maximum of the density on a bond between two like atoms of a non-metal or metalloid to those atoms.", "The values leave out spin–orbit coupling.", "The remaining notes are on the crystal's structure and ground state.", "The ground state's moments on neptunium are the spins alone, without the orbital moments that spin–orbit coupling brings. The real moments on neptunium, and their order, may be quite different, or they may vanish.", "r²SCAN+U can choose the wrong magnetic order, or give one to a crystal that really has none."], "caution": "The crystal's structure or ground state is in some doubt; see the notes after the results.", "values": {"mean_charges_e": {"Li": 0.9, "Sr": 1.61, "Np": 2.18, "Br": -0.7}, "charges_of_unlike_sites_e": {"Br1": -0.71, "Br2": -0.62, "Br3": -0.62, "Br4": -0.85}, "mean_basin_volumes_Å3": {"Li": 4.0, "Sr": 20.2, "Np": 19.6, "Br": 43.7}}, "structure": {"cell": {"a": 6.89, "b": 7.108, "c": 8.89, "alpha": 71.56, "beta": 89.7, "gamma": 78.99}, "sites": [["Li", "2i", 0.4624, 0.3555, 0.1748], ["Sr", "1a", 0, 0, 0], ["Np", "1b", 0, 0, 0.5], ["Br", "2i", 0.1095, 0.2525, 0.208], ["Br", "2i", 0.123, 0.2274, 0.6686], ["Br", "2i", 0.3678, 0.7544, 0.5483], ["Br", "2i", 0.4044, 0.7334, 0.0609]], "relaxed_in": "r²SCAN+U (U = 1 eV on Np)", "starting_structure": "a calculated one from the Alexandria database"}, "ground_state": {"method": "r²SCAN+U", "program": "our DFT code", "energy_above_hull_meV_per_atom": 39, "magnetic_order": "ferromagnetic", "kind_of_order_is_decided_in_this_method": false}, "notes_on_the_results": {"notes": ["The remaining notes are on the crystal's structure and ground state.", "The magnetic order is undecided, since the lowest states are too close to rank with confidence."]}, "run_times": {"this_property": ["Our DFT code, r²SCAN+U single point with Bader charges (12 atoms, 120 k-points, spin-polarised): 68 s on 16 vCPUs (Intel Xeon)."]}}